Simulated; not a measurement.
{"formula": "C12H10N2O4SZn", "space_group": "C2/c", "property": "electric field gradients and quadrupole couplings", "method": {"name": "r²SCAN+rVV10", "program": "dft", "known_error": "In our tests on 74 crystals, 83 quadrupole couplings of various elements lay typically 10% from the measured ones, and within 25% four times in five, though small ones can be far off."}, "notes": ["The gradients are for atoms at rest. Vzz is the tensor's principal value of largest size. A coupling is the size of eQVzz/h, for the isotope's tabulated quadrupole moment Q (Stone, IAEA, INDC(NDS)-0833, 2021). A site's number counts its element's sites in the structure's order.", "Our tests had no ²H, and no ¹⁴N in a molecule. Where water or a CH₃, NH₃ or NH₄ group turns, a measured coupling is an average, and can be far smaller.", "The remaining notes are on the crystal's structure and ground state.", "The gap in r²SCAN+rVV10 is typically 20 to 30% too narrow, by our tests."], "caution": "Some of these results are doubtful; see the notes after them.", "structure": {"cell": {"a": 4.86, "b": 15.242, "c": 16.127, "beta": 95.12}, "sites": [["N", "8f", 0.1329, 0.1046, 0.1571], ["H", "8f", -0.0008, 0.2122, 0.8627], ["H", "8f", 0.0831, 0.0006, 0.0754], ["H", "8f", 0.1285, 0.433, 0.0291], ["H", "8f", 0.1729, 0.3197, 0.4325], ["H", "8f", 0.2025, 0.2162, 0.2299], ["Zn", "4e", 0, 0.0336, 0.25], ["C", "8f", 0.0257, 0.3188, 0.9532], ["C", "8f", 0.0858, 0.2757, 0.8802], ["C", "8f", 0.1593, 0.3989, 0.9716], ["C", "8f", 0.167, 0.2848, 0.4911], ["C", "8f", 0.177, 0.0648, 0.0851], ["C", "8f", 0.2543, 0.3159, 0.8275], ["O", "8f", 0.183, 0.3662, 0.3074], ["O", "8f", 0.1712, 0.4767, 0.1988], ["S", "4e", 0, 0.4179, 0.25]], "relaxed_in": "r²SCAN+rVV10", "starting_structure": "a measured one from the Crystallography Open Database"}, "values": {"sites": {"N": {"Vzz_1e21_V_per_m2": -5.8, "asymmetry": 0.02, "Vzz_axis": "at 58° to its shortest bond (to C)", "isotope": "14N", "quadrupole_coupling_size_MHz": 2.86, "highest_NQR_line_MHz": 2.16}, "H1": {"Vzz_1e21_V_per_m2": 2.71, "asymmetry": 0.07, "isotope": "2H", "quadrupole_coupling_size_MHz": 0.188, "highest_NQR_line_MHz": 0.144}, "H2": {"Vzz_1e21_V_per_m2": 2.79, "asymmetry": 0.09, "isotope": "2H", "quadrupole_coupling_size_MHz": 0.193, "highest_NQR_line_MHz": 0.149}, "H3": {"Vzz_1e21_V_per_m2": 2.76, "asymmetry": 0.07, "isotope": "2H", "quadrupole_coupling_size_MHz": 0.191, "highest_NQR_line_MHz": 0.147}, "H4": {"Vzz_1e21_V_per_m2": 2.6, "asymmetry": 0.09, "isotope": "2H", "quadrupole_coupling_size_MHz": 0.18, "highest_NQR_line_MHz": 0.139}, "H5": {"Vzz_1e21_V_per_m2": 2.74, "asymmetry": 0.08, "isotope": "2H", "quadrupole_coupling_size_MHz": 0.19, "highest_NQR_line_MHz": 0.146}, "Zn": {"Vzz_1e21_V_per_m2": 3.28, "asymmetry": 0.4, "isotope": "67Zn", "quadrupole_coupling_size_MHz": 9.69, "highest_NQR_line_MHz": 2.82}, "C1": {"Vzz_1e21_V_per_m2": 3.83, "asymmetry": 0.13}, "C2": {"Vzz_1e21_V_per_m2": 3.28, "asymmetry": 0.22}, "C3": {"Vzz_1e21_V_per_m2": 2.83, "asymmetry": 0.07}, "C4": {"Vzz_1e21_V_per_m2": 3.34, "asymmetry": 0.46}, "C5": {"Vzz_1e21_V_per_m2": 2.92, "asymmetry": 0.88}, "C6": {"Vzz_1e21_V_per_m2": 3.1, "asymmetry": 0.91}, "O1": {"Vzz_1e21_V_per_m2": 12.8, "asymmetry": 0.06, "isotope": "17O", "quadrupole_coupling_size_MHz": 7.94, "highest_NQR_line_MHz": 2.38}, "O2": {"Vzz_1e21_V_per_m2": 14.0, "asymmetry": 0.33, "isotope": "17O", "quadrupole_coupling_size_MHz": 8.66, "highest_NQR_line_MHz": 2.55}, "S": {"Vzz_1e21_V_per_m2": -3.12, "asymmetry": 0.77, "isotope": "33S", "quadrupole_coupling_size_MHz": 5.23, "highest_NQR_line_MHz": 2.86}}}, "ground_state": {"method": "r²SCAN+rVV10", "program": "dft", "energy_above_hull_meV_per_atom": 241, "magnetic_order": "none"}, "notes_on_the_results": {"notes": ["Among the atoms of N, Vzz lies along 2 different directions.", "By Löwdin's projections, N's p orbital along the axis of Vzz holds 1.58 electrons, and the two across it 1.22 each on average. These counts move charge from anions to cations, so they compare only between sites with like neighbours, and to about 0.03 electron. In our tests such counts followed large changes of a gradient, but not always those of about 10%.", "Where the asymmetry is near 1, Vzz's sign and axis say little."]}, "run_times": {"this_property": ["r²SCAN+rVV10 single point with electric field gradients (60 atoms, 80 k-points): 25 s on 16 vCPUs (AMD EPYC).", "r²SCAN+rVV10 single point (60 atoms, 80 k-points): 48 s on 16 vCPUs (AMD EPYC).", "Together these used 19 vCPU-minutes."]}}